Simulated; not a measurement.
{"formula": "Li2ZrO3", "space_group": "C2/c", "property": "relaxed structure and ground state", "method": {"name": "revPBE", "program": "dft", "in_general": "The crystal is relaxed with density functional theory in a plane-wave PAW code, using revPBE, a GGA functional, with spin. DFT starts from a learned potential's guess (PET-MAD or PET-OMat) where that lies near the starting structure, and from the starting structure too where the guess goes far. A few collinear magnetic orders are tried wherever a moment survives, and the relaxation keeps the starting symmetry unless such an order lowers it. All this is at 0 K, for perfectly ordered crystals, without zero-point energy, spin–orbit coupling, a Hubbard U or long-range dispersion forces."}, "structure": {"cell": {"a": 5.56, "b": 9.117, "c": 5.521, "beta": 113.66}, "sites": [["Li", "4e", 0, 0.2391, 0.25], ["Li", "4e", 0, 0.9242, 0.25], ["Zr", "4e", 0, 0.5898, 0.25], ["O", "4c", 0.25, 0.25, 0], ["O", "8f", 0.226, 0.4251, 0.5199]], "relaxed_in": "revPBE", "starting_structure": "a calculated one from the Materials Project", "before_relaxation": {"space_group": "C2/c", "cell": {"a": 5.349, "b": 9.029, "c": 5.385, "beta": 111.78}, "sites": [["Li", "4e", 0, 0.2403, 0.25], ["Li", "4e", 0, 0.9242, 0.25], ["Zr", "4e", 0, 0.5913, 0.25], ["O", "4c", 0.25, 0.25, 0], ["O", "8f", 0.2321, 0.4241, 0.5117]]}}, "values": {"volume_Å3_per_atom": 10.68, "density_g_per_cm3": 3.97, "formation_energy_eV_per_atom": -2.599, "band_gap_eV": 3.97, "least_direct_gap_eV": 3.97, "magnetic_order": "none"}, "notes_on_the_results": {"notes": ["Relaxed Li₂ZrO₃: space group C2/c, 12 atoms in the primitive cell, 10.68 Å³ per atom, 3.97 g/cm³", "Neighbours: Li1 has 6 O (2 at 2.15, 2 at 2.27 and 2 at 2.32 Å) [LiO₆ octahedron, angles 83 to 97°]. Li2 has 6 O (2 at 2.07, 2 at 2.20 and 2 at 2.52 Å) [LiO₆ octahedron, uneven bonds, angles 84 to 97°]. Zr has 6 O (2 at 2.10, 2 at 2.12 and 2 at 2.13 Å) [ZrO₆ octahedron, angles 82 to 93°]. O1 has 2 Zr at 2.10 Å and 4 Li (2 at 2.20 and 2 at 2.32 Å). O2 has 4 Li at 2.07 to 2.52 Å and 2 Zr at 2.12 and 2.13 Å. The shortest Li–Li distance is 2.87 Å, Li–Zr 3.03 Å and Zr–Zr 3.21 Å.", "Formation energy: −2.599 eV per atom, from bcc Li (space group Im-3m), hcp Zr (space group P6_3/mmc) and O₂ molecules.", "Magnetism: no moments survive from a start with parallel spins.", "Band gap (revPBE): 3.97 eV, direct, at the zone-boundary point k = (0, 1, 0). Here k is in the reciprocal axes of the conventional cell."]}, "run_times": {"this_calculation": ["revPBE single point, 2 runs (12 atoms): 5 s (84 k-points, spin-polarised) and 6 s (288 k-points) on 4 vCPUs (AMD EPYC).", "revPBE relaxation (12 atoms, 84 k-points, 8 steps): 8 s on 4 vCPUs (AMD EPYC).", "revPBE single point with band energies, 2 runs (12 atoms, 84 k-points): 3 s (bands at 5 k-points) and 6 s (bands at 150 k-points) on 4 vCPUs (AMD EPYC).", "Together these used 1.9 vCPU-minutes."]}}